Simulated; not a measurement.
{"formula": "Cr3GeN", "space_group": "P-42_1m", "property": "pair of antisites", "of": {"defect": "Cr and Ge on each other's sites", "charge": 0}, "method": {"name": "r²SCAN supercell, relaxed in a fixed cell", "program": "dft", "known_error": "It wasn't checked against measurement; in our tests larger cells changed it by up to 0.52 eV, and may change it by more where the two atoms aren't neighbours or leave their sites."}, "notes": ["Two nearby atoms of unlike elements, from among Cr and Ge, were exchanged in an antiferromagnetic supercell of 80 atoms that repeats every 11.2 Å, and all atoms were relaxed in the fixed cell.", "An element's sites are numbered in the order in which the structure lists them.", "The remaining notes are on the crystal's structure and ground state.", "A real form can lie above another if it is made at high pressure or temperature. DFT can also misrank two forms, as r²SCAN puts rutile above anatase, and hcp Co above bcc.", "r²SCAN can give a metal moments that are too large, or that the real one lacks, and can choose the wrong order.", "r²SCAN's large moments on Cr made several metals' volumes over 5% too large in our tests.", "r²SCAN puts the magnetic metals Cr, Fe and Co too low in energy beside many of their compounds, so this crystal's energy above the hull may be too high."], "caution": "The crystal's structure or ground state is in some doubt; see the notes after the results.", "values": {"energy_to_exchange_two_nearby_atoms_eV": 2.98}, "structure": {"cell": {"a": 5.583, "c": 4.032}, "sites": [["Cr", "2a", 0, 0, 0], ["Cr", "4e", 0.2135, 0.7135, 0.4344], ["Ge", "2c", 0, 0.5, 0.9504], ["N", "2b", 0, 0, 0.5]], "relaxed_in": "r²SCAN", "starting_structure": "a measured one from the Crystallography Open Database"}, "ground_state": {"method": "r²SCAN", "program": "dft", "energy_above_hull_meV_per_atom": 33, "magnetic_order": "antiferromagnetic"}, "notes_on_the_results": {"notes": ["The cheapest pair is Cr2–Ge (2.58 Å), whose exchange takes 2.98 eV.", "The mean distance to the atoms that were nearest to each site goes from 2.01 to 2.17 Å with Ge on Cr2's site (2 N) and from 2.72 to 2.76 Å with Cr on Ge's site (9 Cr and 1 Ge, which end at 2.52 to 2.89 Å).", "The exchanged atoms' moments: Cr +3.2 μB, against +2.4 on its own site. Each is counted in a sphere whose size follows the atom's shortest bond, so part of a change can come from that. It has a net moment of 0.48 μB.", "A learned potential (PET-OMat) gave DFT its first guesses, and found no other low minimum by pushing the atoms around this pair, leaving aside any in which it goes back. Also relaxed: Cr1–Ge (2.80 Å), 0.66 eV higher. That comparison is only on the relaxation's coarser k-points. Further pairs were relaxed only with that potential, which puts Cr2–Ge (2.68 Å) and Cr2–Ge (2.74 Å) higher, though it can misrank them.", "The remaining notes are on the crystal's structure and ground state.", "Its volume ends 8% larger than in the measured structure from which it began, which is beyond the usual error.", "Another structure of this formula, one built by analogy with a form of V₃GeN, in space group Cmcm, lies 17 meV per atom below the crystal."]}, "run_times": {"this_property": ["The learned potential PET-OMat, relaxations of a supercell with an antisite pair (80 atoms, 4 defect positions): 87 s on 16 vCPUs (AMD EPYC).", "r²SCAN relaxation in a fixed cell, 3 runs (80 atoms, 16 k-points, spin-polarised): from 2.8 min (5 steps) to 6.9 min (14 steps) on 16 vCPUs (AMD EPYC), summing to 14 min.", "r²SCAN single point, 4 runs (spin-polarised): from 35 s (20 atoms, 576 k-points) to 9.1 min (80 atoms, 144 k-points) on 16 vCPUs (AMD EPYC), summing to 13 min.", "r²SCAN single point (20 atoms, 64 k-points, spin-polarised): 21 s on 4 vCPUs (AMD EPYC).", "Together these used 7.7 vCPU-hours.", "Its runs, timed or not, include those on the perfect crystal."]}}